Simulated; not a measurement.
{"series": "Binding of C₂H₈N₂, to give Bi(III) with n × ethylenediamine, at a net charge of +3", "what_changes": "the number of ligands, n", "about": "These values are gathered from the members' own records, and the series may have further members that aren't given here. A pair of members is compared in the methods that have both. The methods disagree on it if two put it in opposite orders, each by more than any stated margin, and it's otherwise too close to tell if one is within that margin. Signs are counted likewise. A percentage is null where the mean size is within the margin. Agreement between methods doesn't show that they're right.", "quantities": [{"quantity": "log₁₀ K of binding, with 12 outer waters", "methods_and_checks": ["Single points in def2-TZVPD and SMD water, with any CCSD(T) in a local approximation (DLPNO) and near its basis limit, on B3LYP-D4's structures and vibrations of the lowest forms that a learned potential proposed, at 25 °C. Any CCSD(T) has ωB97M-V's outer waters. All methods share their arrangements, which scatter by about 6 kJ/mol a solute, so small differences between members may be chance. Against 553 binding constants that were measured, or follow from measured constants, ωB97M-V's values with 12 outer waters were 2.5 powers of ten off on average (50% of their mean size), with a mean error of +1.8. The other methods' average misses were: PBE0-D3(BJ) 3.3, r²SCAN-D4 2.9, CCSD(T) 2.5 (on 131). Between like-charged cases that differ only in the ion or the ligand, the 2741 changes were off by 67% of their measured mean size, and 92% of the 1754 of a power of ten or more had the right sign. Within one oxidation state, the 2708 changes were off by 67% of their measured mean size, and 92% of the 1736 of a power of ten or more had the right sign. The check of ωB97M-V, whose marks were 2 powers of ten, 50% and 85%, was missed."], "members": [{"member": "n = 1", "note": "[Bi(H₂O)₈]³⁺ + C₂H₈N₂ ⇌ [Bi(C₂H₈N₂)(H₂O)₅]³⁺ + 3 H₂O. Its record lists a doubt.", "ωB97M-V": 10.5, "PBE0-D3(BJ)": 13.0, "r²SCAN-D4": 9.6, "CCSD(T)": 12.8}, {"member": "n = 2", "note": "[Bi(C₂H₈N₂)(H₂O)₅]³⁺ + C₂H₈N₂ ⇌ [Bi(C₂H₈N₂)₂(H₂O)₄]³⁺ + H₂O. Its record lists a doubt.", "ωB97M-V": 7.9, "PBE0-D3(BJ)": 8.1, "r²SCAN-D4": 6.7}], "agreement": {"margin": 0.5, "all methods": {"on_each_member's_sign": {"agree": 2, "disagree": 0}, "on_each_pair's_order": {"agree": 1, "disagree": 0}}, "PBE0-D3(BJ) against ωB97M-V": {"on_each_member's_sign": {"agree": 2, "disagree": 0}, "on_each_pair's_order": {"agree": 1, "disagree": 0}, "mean_difference": 1.35, "mean_absolute_difference_as_percent_of_the_mean_size": 14.7, "mean_absolute_difference_in_changes_between_members_as_percent_of_their_mean_size": 88.5}, "r²SCAN-D4 against ωB97M-V": {"on_each_member's_sign": {"agree": 2, "disagree": 0}, "on_each_pair's_order": {"agree": 1, "disagree": 0}, "mean_difference": -1.05, "mean_absolute_difference_as_percent_of_the_mean_size": 11.4, "mean_absolute_difference_in_changes_between_members_as_percent_of_their_mean_size": 11.5}}}, {"quantity": "log₁₀ K of binding, with no outer waters", "methods_and_checks": ["Single points in def2-TZVPD and SMD water, with any CCSD(T) in a local approximation (DLPNO) and near its basis limit, on B3LYP-D4's structures and vibrations of the lowest forms that a learned potential proposed, at 25 °C. Each species' form was chosen by ωB97M-V, allowing for outer waters, and so needn't be its lowest without them, or in another method. Against 553 binding constants that were measured, or follow from measured constants, ωB97M-V's values with no outer waters were 9.3 powers of ten off on average (185% of their mean size), with a mean error of +9.3. The other methods' average misses were: PBE0-D3(BJ) 10.0, r²SCAN-D4 10.1, LC-ωPBE-D3(BJ) 10.4, CCSD(T) 9.1 (on 188). Between like-charged cases that differ only in the ion or the ligand, the 2741 changes were off by 121% of their measured mean size, and 93% of the 1754 of a power of ten or more had the right sign. Within one oxidation state, the 2708 changes were off by 120% of their measured mean size, and 93% of the 1736 of a power of ten or more had the right sign. The check of ωB97M-V, whose marks were 2 powers of ten, 50% and 85%, was missed."], "members": [{"member": "n = 1", "note": "[Bi(H₂O)₈]³⁺ + C₂H₈N₂ ⇌ [Bi(C₂H₈N₂)(H₂O)₅]³⁺ + 3 H₂O. Its record lists a doubt.", "ωB97M-V": 13.6, "PBE0-D3(BJ)": 15.4, "r²SCAN-D4": 13.1, "LC-ωPBE-D3(BJ)": 16.5, "CCSD(T)": 15.9}, {"member": "n = 2", "note": "[Bi(C₂H₈N₂)(H₂O)₅]³⁺ + C₂H₈N₂ ⇌ [Bi(C₂H₈N₂)₂(H₂O)₄]³⁺ + H₂O. Its record lists a doubt.", "ωB97M-V": 9.7, "PBE0-D3(BJ)": 11.4, "r²SCAN-D4": 10.1, "LC-ωPBE-D3(BJ)": 11.4}], "agreement": {"margin": 0.5, "all methods": {"on_each_member's_sign": {"agree": 2, "disagree": 0}, "on_each_pair's_order": {"agree": 1, "disagree": 0}}, "PBE0-D3(BJ) against ωB97M-V": {"on_each_member's_sign": {"agree": 2, "disagree": 0}, "on_each_pair's_order": {"agree": 1, "disagree": 0}, "mean_difference": 1.75, "mean_absolute_difference_as_percent_of_the_mean_size": 15.0, "mean_absolute_difference_in_changes_between_members_as_percent_of_their_mean_size": 2.6}, "r²SCAN-D4 against ωB97M-V": {"on_each_member's_sign": {"agree": 2, "disagree": 0}, "on_each_pair's_order": {"agree": 1, "disagree": 0}, "mean_difference": -0.05, "mean_absolute_difference_as_percent_of_the_mean_size": 3.9, "mean_absolute_difference_in_changes_between_members_as_percent_of_their_mean_size": 23.1}, "LC-ωPBE-D3(BJ) against ωB97M-V": {"on_each_member's_sign": {"agree": 2, "disagree": 0}, "on_each_pair's_order": {"agree": 1, "disagree": 0}, "mean_difference": 2.3, "mean_absolute_difference_as_percent_of_the_mean_size": 19.7, "mean_absolute_difference_in_changes_between_members_as_percent_of_their_mean_size": 30.8}}}, {"quantity": "the product's shortest bond from the centre to that ligand, in Å", "methods_and_checks": ["B3LYP-D4 in C-PCM water, with no outer waters. Each species' form was chosen by ωB97M-V, allowing for outer waters, and so needn't be its lowest without them, or in another method."], "members": [{"member": "n = 1", "note": "In [Bi(C₂H₈N₂)(H₂O)₅]³⁺.", "B3LYP-D4": 2.394}, {"member": "n = 2", "note": "In [Bi(C₂H₈N₂)₂(H₂O)₄]³⁺.", "B3LYP-D4": 2.426}]}]}